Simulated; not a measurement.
{"formula": "Hf4PdCu", "space_group": "P4/mmm", "property": "relaxed structure and formation energy", "method": {"name": "r²SCAN", "program": "dft", "known_error": "On alloys and other crystals with few anions or none in our tests, it missed measured formation enthalpies by 0.05 eV per atom and volumes by 1.5% on average. Its competing phases and elements may have used any of our builds. Put on one zero, their energies agreed within 0.13 meV per atom in nine of ten, but about one magnetic run in fifty ended in another state."}, "notes": ["A learned potential took the relaxation's first steps, and DFT finished it. No distortion of lower symmetry was looked for, except any that an order of spins or orbitals brings, so the crystal may be unstable against one.", "The values with spin–orbit coupling rest on a further run, with no atom moved. All the others leave it out.", "The hull is built from a list of measured and predicted phases of these elements, in the same method. Most of those were relaxed by a learned potential and then loosely by DFT, which in a few left the potential's cell as it was.", "In our tests the cohesive energies of 22 transition metals missed by 0.4 eV per atom on average, and a compound carries its elements' errors in proportion.", "The states at the Fermi level are averaged over about 0.1 eV.", "A label such as Hf1 counts that element's sites, in the structure's order.", "The formation energy is relative to hcp Hf, fcc Pd (ferromagnetic in r²SCAN, unlike the real metal; the moments lower that metal by about 10 meV per Pd atom) and fcc Cu."], "structure": {"cell": {"a": 3.198, "c": 11.096}, "sites": [["Hf", "2g", 0, 0, 0.3452], ["Hf", "2h", 0.5, 0.5, 0.16], ["Pd", "1a", 0, 0, 0], ["Cu", "1d", 0.5, 0.5, 0.5]], "relaxed_in": "r²SCAN", "before_relaxation": {"source": "a calculated one from the Open Quantum Materials Database", "space_group": "P4/mmm", "cell": {"a": 3.221, "c": 11.054}, "sites": [["Hf", "2g", 0, 0, 0.3442], ["Hf", "2h", 0.5, 0.5, 0.16], ["Pd", "1a", 0, 0, 0], ["Cu", "1d", 0.5, 0.5, 0.5]]}}, "values": {"formation_energy_eV_per_atom": -0.328, "energy_above_hull_meV_per_atom": 6, "cohesive_energy_eV_per_atom": 5.9, "band_gap_eV": 0.0, "states_at_fermi_level_per_eV_per_atom": 0.59, "unenhanced_sommerfeld_coefficient_mJ_per_K2_per_mol_of_atoms": 1.38, "density_g_per_cm3": 12.93, "volume_Å3_per_atom": 18.92, "magnetic_order": "none", "formation_energy_with_spin_orbit_eV_per_atom": -0.33, "band_gap_with_spin_orbit_eV": 0.0, "states_at_fermi_level_with_spin_orbit_per_eV_per_atom": 0.6, "dimensions_of_bonding": 3, "is_polar": false, "nearest_neighbours_Å": {"Hf–Cu": 2.84, "Hf–Pd": 2.88}, "neighbours": {"Hf1": "4 Cu at 2.84 Å and 9 Hf (4 at 3.06, 4 at 3.20 and 1 at 3.44 Å)", "Hf2": "4 Pd at 2.88 Å and 9 Hf (4 at 3.06, 4 at 3.20 and 1 at 3.55 Å)", "Pd": "8 Hf at 2.88 Å and 4 Pd at 3.20 Å [distorted cuboctahedron]", "Cu": "8 Hf at 2.84 Å and 4 Cu at 3.20 Å [distorted cuboctahedron]"}, "lowest_mixture_of_other_formulas": [{"formula": "Hf2Cu", "space_group": "I4/mmm", "share_of_atoms": 0.5, "formation_energy_eV_per_atom": -0.153, "structure_is_from": "the Materials Project"}, {"formula": "Hf2Pd", "space_group": "I4/mmm", "share_of_atoms": 0.5, "formation_energy_eV_per_atom": -0.514, "structure_is_from": "the Materials Project"}], "energy_above_that_mixture_meV_per_atom": 6}, "notes_on_the_results": {"notes": ["Another structure of this formula, one from OQMD in space group Cmmm, is level with the crystal, and has nearly the same volume.", "No lower state came from starting with parallel spins."]}, "run_times": {"relaxation_and_ground_state": ["The learned potential PET-MAD, first guess at the structure, which DFT may not use (6 atoms): 21 s on 4 vCPUs (AMD EPYC).", "r²SCAN single point, 5 runs (6 atoms): from 9 s (288 k-points, light settings) to 16 s (288 k-points, spin-polarised, light settings) on 4 vCPUs (Intel Xeon), summing to 68 s.", "r²SCAN relaxation (6 atoms, 324 k-points, 6 steps): 18 s on 4 vCPUs (Intel Xeon).", "r²SCAN single point with band energies (6 atoms, 392 k-points, bands at 196 k-points): 29 s on 4 vCPUs (Intel Xeon).", "r²SCAN single point with density of states (6 atoms, 243 k-points, 1,944-point k-mesh for the density of states): 18 s on 4 vCPUs (Intel Xeon).", "r²SCAN+SOC single point with density of states (6 atoms, 243 k-points, 1,944-point k-mesh for the density of states): 30 s on 16 vCPUs (Intel Xeon).", "Together these used 18 vCPU-minutes."]}}